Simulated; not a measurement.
{"formula": "VRuP2", "space_group": "Pmc2_1", "property": "magnetocrystalline anisotropy and orbital moments", "method": {"name": "r²SCAN with spin–orbit coupling, in the projected form, by second variation, summed by tetrahedra, without the spins' canting", "program": "dft", "known_error": "On 20 ferromagnetic metals in our tests, given their measured structures and orders, it had the measured easy direction for 16 and the anisotropy constant within a factor of two for 10, but another order can reverse its sign. r²SCAN has no unique form for spins that can tilt. On 60 random magnets with small cells, in the DFT code but with smearing, older PAW data and coarser k-meshes, the spin–orbit part in its multicollinear form, which we trust less, differed from the projected form's by a median of 21%, and had the other sign for 6."}, "notes": ["In the calculated order, spins are opposed in all of the V–V pairs at 2.76 Å and in none of the Ru–Ru pairs at 2.82 Å. The real crystal's pattern can be another.", "The anisotropy is for 0 K, and includes the dipolar energy. We haven't tested the orbital moments against measurements.", "The remaining notes are on the crystal's structure and ground state.", "r²SCAN can give a metal moments that are too large, or that the real one lacks, and can choose the wrong order."], "structure": {"cell": {"a": 3.212, "b": 6.17, "c": 5.43}, "sites": [["V", "2a", 0, 0.0402, 0], ["Ru", "2b", 0.5, 0.4392, 0.0089], ["P", "2a", 0, 0.3193, 0.3152], ["P", "2b", 0.5, 0.1849, 0.6899]], "relaxed_in": "r²SCAN", "starting_structure": "a calculated one, made by putting other elements into a structure from the Materials Project or the Crystallography Open Database and relaxing it with the learned potential PET-OMat"}, "values": {"anisotropy_constant_MJ_per_m3": 0.32, "anisotropy_energy_meV_per_magnetic_atom": 0.054, "easy_axis": "a", "hard_axis": "b", "direction_is_clear_of_the_k_point_error": true, "orbital_moments_μB": {"spins along a": {"V": -0.004, "Ru": 0.006}, "spins along c": {"V": 0.003, "Ru": 0.011}}}, "ground_state": {"method": "r²SCAN", "program": "dft", "energy_above_hull_meV_per_atom": 55, "magnetic_order": "antiferromagnetic"}, "notes_on_the_results": {"notes": ["Spin–orbit coupling is added to the collinear state by second variation. In r²SCAN the spin moments within atomic spheres are V ±0.66, Ru ±0.42 μB. The magnetic atoms are taken to be those of V and Ru.", "The easiest direction is a. Spins along c cost 0.054 meV per magnetic atom more, and along b, the hardest, 0.063. The barrier between the first two is K = 0.320 MJ/m³, to within about 0.032 from the k-points and how they are summed.", "In meV per magnetic atom, the energy along c less that along a is made of +0.0396 from spin–orbit coupling in second variation with smearing, +0.0107 from removing the smearing and +0.0035 from the dipolar fields between the atoms (without a sample's shape). Half the change in each element's spin–orbit energy is V +0.0081, Ru +0.0307, P −0.0015. That splits what two elements cause together equally between them, and would add up to the first part if second order were exact.", "Orbital moments are means over a site's atoms, projected on orthogonalised (Löwdin) atomic orbitals, in second variation, and positive where parallel to the atom's spin.", "The dipolar part is summed over the spin density of the run without spin–orbit coupling. It leaves out each atom's field on itself, taking an atom to be all the points that lie nearest to it. With touching spheres as the atoms, it would be +0.004 meV per magnetic atom, in place of +0.003.", "In its projected form, r²SCAN sees the spin density only along the direction that is being tested, so a tilt of the spins away from that direction has no exchange field. Symmetry lets the spins cant when they lie along some of these directions. The projected form leaves out the energy of that canting, which can exceed the whole anisotropy, and reverse its sign.", "The finest k-mesh has 1,728 points. The directions' energies are summed on it by tetrahedra, which have no smearing but converge more slowly with the k-mesh. The density, the spin and orbital moments and the elements' shares have a Gaussian smearing of 0.1 eV. The PAW data and the cutoff, of 495 eV, are the defaults of the DFT code."]}, "run_times": {"this_property": ["r²SCAN single point (16 atoms, 216 k-points, spin-polarised): 18 s on 8 vCPUs (Intel Xeon).", "NumPy and SciPy, dipolar sum over the spin density: 4 s on 8 vCPUs (Intel Xeon).", "r²SCAN single point with force-theorem magnetic anisotropy, continued from the converged state (16 atoms, 216 k-points, 1,728-point k-mesh for the non-self-consistent bands, spin-polarised): 6.1 min on 8 vCPUs (Intel Xeon).", "Together these used 52 vCPU-minutes."]}}